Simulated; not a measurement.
{"formula": "BaCu4TiO(PO4)4", "space_group": "P42_12", "property": "lattice thermal conductivity", "of": {"temperature_K": 300}, "method": {"name": "the phonons' Boltzmann equation with three-phonon, four-phonon and isotope scattering but none by spins, and wave-like tunnelling between branches, on forces from r²SCAN", "program": "The DFT code, phono3py 4.13 and FourPhonon 1.3, with our own scripts for the force constants", "known_error": "In our test of r²SCAN near 300 K on 44 crystals that are bonded in three dimensions, it lay typically 13% above single crystals' measured values and 50% above polycrystals', and one in ten was off by a factor of 2. None of those was a metal or a magnet, or held hydrogen."}, "notes": ["The conductivity is a mean over directions, for the perfect lattice as it is at 0 K, whether or not that survives to this temperature.", "The force constants were fitted to the forces in 36 randomly displaced supercells, with Born charges found by perturbation theory with PBEsol+U, on the crystal as relaxed in that, with a U of 7 eV on Cu.", "The forces are those of the antiferromagnetic state that was calculated, at 0 K. Heat that the spins carry is left out, and so is their scattering of phonons. That scattering would lower the lattice's part, above all where the spins are disordered. In our test at 300 K, MnF₂, MnO and MnTe, and NiO and Fe₂O₃ with a U, came out at 0.7 to 1.4 times their measured conductivities, but Cr₂O₃ at 3.4 times.", "The strongest bonds set the cubic forces' share, which says little of a loosely held atom.", "The carriers' medians are weighted by the heat that each mode carries, and that of the free path needn't be the product of the other two. These medians follow whichever modes still carry the heat, so more scattering can raise them.", "Branches are counted from the lowest at each wavevector.", "The phonons' mesh has 125 wavevectors, and a listed mode's share of the heat is that of all its equivalent wavevectors together. The modes nearest Γ also stand for the longer waves that the mesh misses, so their shares, and those of the lowest frequencies, depend on the mesh.", "Tunnelling between branches is in the conductivity, and is left out of the shares of the heat and of the medians.", "An element's sites are numbered in the order in which the structure lists them.", "The heat capacity and the diffusivity too are the vibrations' alone.", "Wavevectors q are in the reciprocal axes of the conventional cell.", "The remaining notes are on the crystal's structure and ground state.", "r²SCAN can choose the wrong magnetic order, or give one to a crystal that really has none."], "caution": "The crystal's structure or ground state is in some doubt; see the notes after the results.", "values": {"conductivity_W_per_m_K": 2.7, "conductivity_by_axis_W_per_m_K": {"a": 3.0, "b": 3.0, "c": 2.0}, "isotopically_pure_conductivity_W_per_m_K": 2.7, "conductivity_in_100_nm_grains_W_per_m_K": 2.2, "conductivity_by_axis_within_one_100_nm_grain_W_per_m_K": {"a": 2.5, "b": 2.5, "c": 1.5}, "frequency_below_which_heat_is_carried_in_100_nm_grains_cm-1": {"50%": 63, "90%": 263}, "percent_of_heat_by_the_lowest_three_branches_in_100_nm_grains": 49, "lattice_thermal_diffusivity_mm2_per_s": 1.2, "isochoric_heat_capacity_MJ_per_m3_K": 2.29, "heat_carriers": {"median_free_path_nm": 21, "median_speed_km_per_s": 2.3, "median_lifetime_ps": 9.3, "percent_of_heat_capacity_that_carries_half_the_heat": 0.74}, "frequency_below_which_heat_is_carried_cm-1": {"50%": 50, "90%": 234}, "percent_of_heat_by_frequency_cm-1": {"0 to 50": 49, "50 to 100": 23, "100 to 150": 10, "150 to 200": 4, "200 to 250": 4, "250 to 300": 3, "300 to 350": 2, "over 350": 4}, "percent_of_heat_by_branch": {"1": 22, "2": 23, "3": 14, "4": 3, "5": 1, "6": 2, "7 to 162": 35}, "modes_that_carry_the_most_heat": [{"branch": 2, "at": "q = (1/5, 0, 1/5)", "equivalent_wavevectors": 8, "frequency_cm-1": 35, "speed_km_per_s": 2.6, "lifetime_ps": 22, "percent_of_heat": 5.0}, {"branch": 2, "at": "q = (1/5, 0, 0)", "equivalent_wavevectors": 4, "frequency_cm-1": 23, "speed_km_per_s": 3.0, "lifetime_ps": 35, "percent_of_heat": 5.0}, {"branch": 3, "at": "q = (1/5, 0, 0)", "equivalent_wavevectors": 4, "frequency_cm-1": 41, "speed_km_per_s": 4.7, "lifetime_ps": 13, "percent_of_heat": 4.5}, {"branch": 2, "at": "q = (1/5, 1/5, 0)", "equivalent_wavevectors": 4, "frequency_cm-1": 38, "speed_km_per_s": 3.1, "lifetime_ps": 33, "percent_of_heat": 4.4}, {"branch": 3, "at": "q = (0, 0, 1/5)", "equivalent_wavevectors": 2, "frequency_cm-1": 47, "speed_km_per_s": 4.8, "lifetime_ps": 17, "percent_of_heat": 4.3}, {"branch": 1, "at": "q = (1/5, 1/5, 1/5)", "equivalent_wavevectors": 8, "frequency_cm-1": 39, "speed_km_per_s": 2.6, "lifetime_ps": 19, "percent_of_heat": 3.8}, {"branch": 1, "at": "q = (1/5, 0, 0)", "equivalent_wavevectors": 4, "frequency_cm-1": 17, "speed_km_per_s": 2.7, "lifetime_ps": 32, "percent_of_heat": 3.6}, {"branch": 1, "at": "q = (1/5, 0, 1/5)", "equivalent_wavevectors": 8, "frequency_cm-1": 32, "speed_km_per_s": 2.6, "lifetime_ps": 16, "percent_of_heat": 3.6}], "heat_capacity_weighted_anharmonic_linewidth_percent_of_frequency": 1.5, "cubic_forces_at_classical_thermal_displacements_percent_of_harmonic": 14, "four_phonon_percent_of_heat_carrying_phonons_scattering": 11, "tunnelling_percent_of_conductivity": 21}, "structure": {"cell": {"a": 9.604, "c": 7.147}, "sites": [["Ba", "2a", 0, 0, 0], ["Cu", "8g", 0.0133, 0.2684, 0.4033], ["Ti", "2c", 0, 0.5, 0.9801], ["P", "8g", 0.1912, 0.7201, 0.7389], ["O", "2c", 0, 0.5, 0.2175], ["O", "8g", 0.1091, 0.6645, 0.9065], ["O", "8g", 0.123, 0.8379, 0.2698], ["O", "8g", 0.1346, 0.6512, 0.5545], ["O", "8g", 0.1543, 0.182, 0.2463]], "relaxed_in": "r²SCAN", "starting_structure": "a measured one from the Crystallography Open Database"}, "ground_state": {"method": "r²SCAN", "program": "dft", "energy_above_hull_meV_per_atom": 0, "magnetic_order": "antiferromagnetic"}, "notes_on_the_results": {"notes": ["The conductivity would be 11% higher without four-phonon scattering, and unchanged in the relaxation-time approximation.", "Our own correction for the longest sound waves, which phono3py's mesh samples poorly, gives 13% of the conductivity.", "The grains' walls are taken to scatter every phonon. The conductivity in grains includes 0.57 W/(m K) of tunnelling, which was calculated again with the walls' scattering added to the modes' widths. The values by axis within one grain include tunnelling.", "Tunnelling isn't calculated again for the mean values without four-phonon scattering and with one isotope of each element, but is held at 0.56 W/(m K).", "By the fitted force constants, the lowest optical mode at Γ is 51 cm⁻¹, moving the atoms mostly perpendicular to c, with 57% of its kinetic energy on O (32% on O2 and 12% on O5), 21% on P and 21% on Cu; and the lowest mode of the waves that double the cell, at Z, is 43 cm⁻¹, moving the atoms mostly perpendicular to c, with 42% of its kinetic energy on Cu, 31% on O and 13% on P. A mode can be low because its atoms are heavy, so these shares needn't show which atom is held most loosely.", "A separate calculation of its harmonic spectrum, by frozen waves, found no imaginary mode at its own wavevectors.", "The remaining notes are on the crystal's structure and ground state.", "Without a U, the gap in r²SCAN of a compound with moments on an open d shell can be several times too narrow."]}, "run_times": {"this_property": ["Drawing of randomly displaced supercells: 5 s on 4 vCPUs (AMD EPYC).", "r²SCAN single point, 40 runs (spin-polarised): from 59 s (162 atoms, 4 k-points) to 6.2 min (270 atoms, 2×2×2 k-mesh) on 16 vCPUs (AMD EPYC), summing to 99 min.", "PBEsol+U single point, 2 runs (54 atoms, 16 k-points, spin-polarised): 52 to 56 s each on 4 vCPUs (AMD EPYC).", "PBEsol+U single point (54 atoms, 72 k-points, spin-polarised): 69 s on 16 vCPUs (AMD EPYC).", "PBEsol+U search for the lowest filling of the orbitals (54 atoms, 4 k-points, spin-polarised, light settings): 75 s on 4 vCPUs (AMD EPYC).", "PBEsol+U relaxation (54 atoms, 16 k-points, spin-polarised, 7 steps): 46 s on 16 vCPUs (AMD EPYC).", "PBEsol+U single point with band energies, 2 runs (54 atoms, 72 k-points, spin-polarised): 76 s (bands at 29 k-points) and 2.0 min (bands at 41 k-points) on 16 vCPUs (AMD EPYC).", "PBEsol+U DFPT permittivity and Born charges with their ground state (54 atoms, 24 k-points, further k-points of its own for the field's response, spin-polarised): 2.7 min on 16 vCPUs (AMD EPYC).", "phono3py and FourPhonon, phonon Boltzmann transport with three-phonon scattering and randomly sampled four-phonon processes, after a fit of force constants to given forces (54 atoms, 125 three-phonon q-points): 12 min on 16 vCPUs (AMD EPYC).", "Together these used 32 vCPU-hours."]}}